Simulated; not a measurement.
{"formula": "PtAg3", "space_group": "Pm-3m", "property": "vacancy", "of": {"defect": "Ag vacancy", "ends_as": "Pt on Ag's site, 5.0 Å from a vacancy of Pt", "charge": 0}, "method": {"name": "r²SCAN supercell, relaxed in a fixed cell", "program": "dft", "known_error": "In 25 pure metals the vacancy's energy was 0.3 eV from the measured one on average and up to 1.1 eV off; no alloy or metallic compound was checked, and of magnetic compounds only two oxides, whose O vacancies were 0.3 and 0.9 eV too high."}, "notes": ["It is in a supercell of 48 atoms that repeats every 9.9 Å.", "In the compound the chemical potential of Ag is at most its element's, and wherever it is lower, the vacancy costs less by as much.", "The values leave out spin–orbit coupling."], "values": {"formation_energy_with_its_atom_put_in_its_element_eV": 0.94, "the_same_with_no_atom_moved_eV": 1.28, "element_as": "fcc Ag (space group Fm-3m)", "change_of_net_moment_muB": 0.0}, "structure": {"cell": {"a": 4.051}, "sites": [["Pt", "1a", 0, 0, 0], ["Ag", "3c", 0, 0.5, 0.5]], "relaxed_in": "r²SCAN", "starting_structure": "a calculated one from the Materials Project"}, "ground_state": {"method": "r²SCAN", "program": "dft", "energy_above_hull_meV_per_atom": 27, "magnetic_order": "none"}, "notes_on_the_results": {"notes": ["Relaxing moves the nearest atoms: 4 Pt by 0.04 Å inwards on average; 8 Ag by under 0.01 Å. One Pt atom moves into the empty site and leaves its own, so the defect is an antisite, 5.0 Å from a vacancy of Pt. The distances that shorten by 0.4 Å or more, to under 3.6 Å, are 2 Ag–Pt from 4.96 to 2.86 Å, 2 Ag–Pt from 6.41 to 2.86 Å, 2 Ag–Pt from 7.58 to 2.87 Å, 2 Pt–Pt from 5.73 to 2.81 Å, 1 Pt–Pt from 4.05 to 2.82 Å and 1 Pt–Pt from 7.02 to 2.85 Å.", "A learned potential (PET-OMat) gave DFT its first guess, and found no other low minimum by pushing the atoms around this vacancy. The potential also relaxed nearby atoms of other elements into the empty site. Only its lowest result was a further starting structure for DFT, with one Pt moved in from 5.0 Å away, though the nearest Pt lies at 2.9 Å. That led to the lowest form. A form with the site still empty could persist behind a barrier, which wasn't calculated. Such a search can miss a still lower form. Also relaxed: the same site from its first guess, 0.24 eV higher (its largest move is Ag's 0.10 Å)."]}, "run_times": {"this_property": ["The learned potential PET-OMat, relaxations of a supercell with a vacancy (47 atoms, 1 defect position): 33 s on 16 vCPUs (AMD EPYC).", "r²SCAN relaxation in a fixed cell, 3 runs (3×3×3 k-mesh, 4 steps): from 50 s to 3.5 min (both of those: 47 atoms) on 16 vCPUs, summing to 5.7 min.", "r²SCAN single point, 5 runs (47 atoms): from 30 s (3×3×3 k-mesh) to 6.1 min (192 k-points) on 16 vCPUs, summing to 11 min.", "r²SCAN single point, 4 runs: from 7 s (4 atoms, 324 k-points) to 20 min (47 atoms, 3×3×3 k-mesh, spin-polarised) on 4 vCPUs, summing to 40 min.", "Together these used 7.3 vCPU-hours.", "Its runs, timed or not, include those on the perfect crystal, but not any shared ones behind its element's energy.", "Besides those, the learned potential PET-OMat, relaxations with an atom of another element moved into the empty site: 5 min on 16 vCPUs (AMD EPYC), for 64 vacancies at once."]}}